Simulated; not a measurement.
{"fragment": "AlI2", "formula": "AlI2", "face": "θ-CuAl₂(101)", "about": "Part of a network of reactions for the thermal atomic layer deposition of CuAl2 on itself. The slab was cut from the crystal at rev-vdW-DF2's lattice (a = 6.044, c = 4.870 Å), and is 6.3 Å thick, with its lowest 42% of atoms held and Al and Cu outermost. In rev-vdW-DF2 its surface energy is 20% above that of the lowest face that was tried, (001), at chemical potentials midway between those of the film's equilibria with its two neighbouring solids. In rev-vdW-DF2's tests of this slab with Cl, CO and an adatom, a finer k-mesh than the energies' moved an energy of adsorption by up to 0.03 eV (2.5%), a wider cell (where the site was the same) by 0.01 eV (1.1%), and more held layers by 0.11 eV (10.4%), where the percentages are of those energies' mean size. By rev-vdW-DF2's static energies this ending would take up more Al even at the film's Al-poor limit, so a lone fragment here binds to a face that would probably be partly covered. The film is taken to be this form of the crystal, though it may grow in another, or be amorphous.", "method": "Plane-wave PAW DFT. rev-vdW-DF2 made the structures and vibrations, from starts that learned potentials proposed, and r²SCAN+rVV10, optB88-vdW and RPBE are single points on those structures. optB88-vdW is close kin to rev-vdW-DF2, so their agreement shows little, and RPBE has no dispersion, so it binds large fragments too weakly. A star marks what is adsorbed. Each fragment is alone in its cell on a clean face, where a film that grows is crowded and rough. Energies are electronic, with no zero-point energy unless they say so. The slab is Al48Cu24, with its lowest 30 atoms held, in a cell of 1.41 nm² by 22.5 Å, with a dipole correction. Its k-mesh is 2×2 shifted for structures and 3×3 shifted for energies, which are extrapolated from a Gaussian smearing of 0.2 eV. Each energy had a search for lower electronic states. rev-vdW-DF2's also tested for a magnet, and the other methods have spin only where it found one. Free molecules and solids were relaxed in rev-vdW-DF2 too, in cells and meshes of their own, and each method has one cutoff for them and the slab. Atoms count as bonded within 1.22 times the sum of their covalent radii plus 0.1 Å, and hollows of different stacking aren't told apart. Wavenumbers are with the slab held still, so by the reduced mass the stretch of a bond to one of its atoms is too low, by up to about half where that atom is much the lighter.", "search": "The learned potential PET-MAD relaxed 112 starts, which were made by docking it at random sites. It then tried 64 changes to the lowest. Another learned potential relaxed 144 more starts. DFT relaxed 6 of the proposed structures.", "known_errors": ["Against 9 binding energies of H, O and small molecules on Ru, Rh and Ir, derived from measurements, the mean absolute error was 0.33 eV (29% of the mean size) in rev-vdW-DF2, 0.49 (43%) in r²SCAN+rVV10, 0.33 (29%) in optB88-vdW and 0.29 (25%) in RPBE. In rev-vdW-DF2, all of them were too strong. RPBE's error is mostly that of NH₃ and two alkanes, which it binds too weakly or not at all. In rev-vdW-DF2, 7 differences between them of over 0.2 eV (0.61 on average) were 25% off, and 100% had the right sign. So rev-vdW-DF2 missed our pass mark (0.2 eV and 25%, with differences under 50% off and 85% right in sign). Trends between faces are barely tested. No measured case had a halogen, a precursor or a large ligand, or was on Mo or a compound.", "In all 26 whole reactions that were checked against tabulated enthalpies (of metal halides, carbonyls and RuO₄), all four methods put the way from the gaseous precursor to the film too far uphill, by a mean 1.6 to 1.9 eV a molecule (47% to 57% of the mean size). Their spread doesn't show this error, and how it's shared among the steps is unknown.", "A random 75 early fragments were searched again, about three times as hard and from another seed. In rev-vdW-DF2 that found a state over 0.1 eV lower (3% of a mean formation energy) in 6 of them, by at most 0.8 eV. The larger ones among them had had about 50 to 65 starts on PET-MAD, where later ones have 112."], "first_starts_that_became_something_else_on_PET-MAD": {"AlI* + I*": 47, "Al* + 2 I*": 4}, "formation_energy_eV": {"reaction": "Al(solid) + 2 HI(g) → AlI2* + H2(g)", "rev-vdW-DF2": -3.02, "r²SCAN+rVV10": -3.22, "optB88-vdW": -3.22, "RPBE": -2.39, "range": "0.83 eV, 28% of their mean size (0.20 eV without RPBE)", "signs": "agree"}, "in_rev-vdW-DF2": {"bonded": "Al to 1 Al and 1 Cu; I to 1 Al", "bonds_to_the_slab_Å": {"Al1–Cu(s)": [2.35], "Al1–Al(s)": [2.75], "I2–Al(s)": [3.0]}, "own_bonds_Å": {"Al1–I2": 2.64, "Al1–I3": 2.51}, "bader_charge_e": 0.04, "bader_charges_e": {"Al1": 1.43, "I2": -0.69, "I3": -0.7}, "work_function_eV": {"clean": 4.6, "with_it": 4.84}, "d_band_centre_of_the_bonded_atoms_when_clean_eV": -3.3, "largest_move_of_a_slab_atom_Å": 0.17, "wavenumbers_cm-1": "15 17 25 43 60 97 125 279 369", "poses_and_their_eV_above_it_on_the_structures_mesh": [["Al to 1 Al and 1 Cu; I to 1 Al", 0.0], ["Al to 2 Al and 1 Cu; I to 1 Cu", 0.12], ["Al to 2 Al and 1 Cu; I to 1 Al and 1 Cu", 0.16]], "structure_Å": "Al1 0.00 0.00 1.85; I2 -2.13 -1.36 2.61; I3 1.37 0.56 3.88; Cu(s) 0.78 -0.23 -0.36; Al(s) -0.67 1.87 -0.05; Al(s) -3.54 -1.86 0.01"}, "run_times": ["a search for a fragment's poses with the learned potential PET-MAD (75 atoms): 286 s on 16 vCPUs (AMD EPYC).", "relaxations with a learned potential, and not DFT (75 atoms): 24 s on one shared H100.", "rev-vdW-DF2 relaxation of a slab, 7 runs (72 to 75 atoms): 49 to 185 s each on 16 vCPUs (AMD EPYC, Intel Xeon).", "rev-vdW-DF2 single point on a slab, with a search for lower electronic states, 3 runs (72 to 75 atoms): 18 to 829 s each on 16 vCPUs (AMD EPYC, Intel Xeon).", "r²SCAN+rVV10 single point on a slab, with a search for lower electronic states, 2 runs (72 to 75 atoms): 152 to 243 s each on 16 vCPUs (Intel Xeon).", "optB88-vdW single point on a slab, with a search for lower electronic states, 2 runs (72 to 75 atoms): 28 to 38 s each on 16 vCPUs (AMD EPYC).", "RPBE single point on a slab, with a search for lower electronic states, 2 runs (72 to 75 atoms): 21 to 76 s each on 16 vCPUs (AMD EPYC, Intel Xeon).", "rev-vdW-DF2 force constants of an adsorbate by finite differences in the DFT code (75 atoms): 150 s on 16 vCPUs (AMD EPYC)."]}